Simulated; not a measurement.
{"formula": "TiVGa2", "space_group": "P4/mmm", "property": "relaxed structure and formation energy", "method": {"name": "r²SCAN", "program": "dft", "known_error": "On magnetic metals in our tests, it missed measured formation enthalpies by 0.08 eV per atom and volumes by 2% on average. Its competing phases and elements may have used any of our builds. Put on one zero, their energies agreed within 0.13 meV per atom in nine of ten, but about one magnetic run in fifty ended in another state."}, "notes": ["A learned potential took the relaxation's first steps, and DFT finished it. No distortion of lower symmetry was looked for, except any that an order of spins or orbitals brings, so the crystal may be unstable against one.", "The hull is built from a list of measured and predicted phases of these elements, in the same method. Most of those were relaxed by a learned potential and then loosely by DFT, which in a few left the potential's cell as it was.", "In our tests the cohesive energies of 22 transition metals missed by 0.4 eV per atom on average, and a compound carries its elements' errors in proportion.", "The states at the Fermi level are averaged over about 0.1 eV.", "The formation energy is relative to ω-Ti (lower in r²SCAN than its usual form), bcc V and α-Ga.", "Our list of phases has no other structure of this formula, so none was compared.", "r²SCAN can give a metal moments that are too large, or that the real one lacks, and can choose the wrong order."], "values": {"formation_energy_eV_per_atom": -0.421, "energy_above_hull_meV_per_atom": 3, "cohesive_energy_eV_per_atom": 4.18, "band_gap_eV": 0.0, "states_at_fermi_level_per_eV_per_atom": 0.39, "unenhanced_sommerfeld_coefficient_mJ_per_K2_per_mol_of_atoms": 0.92, "density_g_per_cm3": 6.67, "volume_Å3_per_atom": 14.82, "magnetic_order": "antiferromagnetic", "kind_of_order_is_decided_in_this_method": true, "net_moment_μB_per_formula_unit": 0.0, "dimensions_of_bonding": 3, "is_polar": false, "nearest_neighbours_Å": {"Ga–Ga": 2.74, "Ti–V": 2.74}, "neighbours": {"Ti": "4 V at 2.74 Å and 8 Ga at 2.77 Å [cuboctahedron]", "V": "4 Ti at 2.74 Å and 8 Ga at 2.77 Å [cuboctahedron]", "Ga": "4 Ga at 2.74 Å, 4 Ti at 2.77 Å and 4 V at 2.77 Å [cuboctahedron]"}, "shortest_distances_of_other_pairs_Å": {"Ti–Ti": 3.88, "V–V": 3.88}, "lowest_mixture_of_other_formulas": [{"formula": "Ti2Ga3", "space_group": "P4/m", "share_of_atoms": 0.417, "formation_energy_eV_per_atom": -0.507, "structure_is_from": "the Materials Project"}, {"formula": "V3Ga", "space_group": "Fm-3m", "share_of_atoms": 0.333, "formation_energy_eV_per_atom": -0.278, "structure_is_from": "our own calculations"}, {"formula": "TiGa2", "space_group": "I4_1/amd", "share_of_atoms": 0.25, "formation_energy_eV_per_atom": -0.483, "structure_is_from": "the Materials Project"}], "energy_above_that_mixture_meV_per_atom": 3}, "structure": {"cell": {"a": 3.877, "c": 3.944}, "sites": [["Ti", "1a", 0, 0, 0], ["V", "1c", 0.5, 0.5, 0], ["Ga", "2e", 0, 0.5, 0.5]], "relaxed_in": "r²SCAN", "before_relaxation": {"source": "a calculated one from the Alexandria database", "space_group": "P4/mmm", "cell": {"a": 3.849, "c": 4.001}, "sites": [["Ti", "1a", 0, 0, 0], ["V", "1c", 0.5, 0.5, 0], ["Ga", "2e", 0, 0.5, 0.5]]}}, "notes_on_the_results": {"notes": ["The relaxed crystal is itself among the listed phases, one from Alexandria."]}, "run_times": {"relaxation_and_ground_state": ["The learned potential PET-OMat, first guess at the structure, which DFT may not use (4 atoms): 10 s on 4 vCPUs (AMD EPYC).", "r²SCAN single point, 13 runs: from 5 s (4 atoms, 588 k-points, light settings) to 23 s (8 atoms, 384 k-points, spin-polarised, light settings) on 4 vCPUs (AMD EPYC), summing to 2.3 min.", "r²SCAN relaxation, 2 runs (4 atoms, spin-polarised): 11 s (600 k-points, 4 steps) and 14 s (588 k-points, 5 steps) on 4 vCPUs (AMD EPYC).", "r²SCAN relaxation, 3 runs (spin-polarised): from 10 s (8 atoms, 300 k-points, 5 steps) to 17 s (4 atoms, 3,456 k-points, 4 steps) on 16 vCPUs (AMD EPYC), summing to 42 s.", "r²SCAN single point with band energies (8 atoms, 810 k-points, bands at 186 k-points, spin-polarised): 12 s on 16 vCPUs (AMD EPYC).", "Together these used 26 vCPU-minutes."]}}